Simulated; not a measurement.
{"formula": "Sc5ZrCo6", "space_group": "Cmmm", "property": "electric field gradients and quadrupole couplings", "method": {"name": "r²SCAN", "program": "dft", "known_error": "In our tests on 74 crystals, none a known magnet or with a U, 83 quadrupole couplings lay typically 10% from the measured ones, but small ones can be far off, and in four salts with nearly degenerate d orbitals Fe's Mössbauer splittings were mostly 1.6 to 3 times too large."}, "notes": ["The gradients are those of the magnetic state, whose order, uneven filling of the orbitals or slight distortion can give a site a gradient or an asymmetry that the structure's symmetry forbids. An NQR line leaves out the hyperfine field of that order, which would split it.", "The remaining notes are on the crystal's structure and ground state.", "r²SCAN can give a metal moments that are too large, or that the real one lacks, and can choose the wrong order."], "caution": "Some of these results are doubtful; see the notes after them.", "values": {"sites": null}, "structure": {"cell": {"a": 4.455, "b": 13.361, "c": 6.301}, "sites": [["Sc", "2a", 0, 0, 0], ["Sc", "4i", 0, 0.3332, 0], ["Sc", "4j", 0, 0.3314, 0.5], ["Zr", "2d", 0, 0, 0.5], ["Co", "4l", 0, 0.5, 0.2541], ["Co", "8n", 0, 0.1651, 0.2509]], "relaxed_in": "r²SCAN", "starting_structure": "a calculated one from the Alexandria database"}, "ground_state": {"method": "r²SCAN", "program": "dft", "energy_above_hull_meV_per_atom": 0, "magnetic_order": "ferromagnetic"}, "notes_on_the_results": {"notes": ["The gradients are for atoms at rest. Vzz is the tensor's principal value of largest size, in 10²¹ V/m², and η its asymmetry. C_Q is the size of eQVzz/h, for ⁴⁵Sc, which has spin 7/2 and Q = −220 mb (Stone, IAEA, INDC(NDS)-0833, 2021). A site's number counts its element's sites in the structure's order. None is given as a value, since a gradient at Sc didn't settle.", "At Sc1, Vzz = +0.32 along a and η = 0.13, so ⁴⁵Sc has C_Q = 1.68 MHz and its highest NQR line at 0.359 MHz. A coarser mesh of k-points changes it by 18%.", "The gradient at Sc2 didn't settle, since its Vzz of about −0.13 changes by 0.04 on a coarser mesh of k-points.", "The gradient at Sc3 didn't settle, since its Vzz of about +0.07 changes by 0.05 on a coarser mesh of k-points.", "Vzz at other sites: Zr +0.12, Co1 −0.59, Co2 +0.45. Vzz at Zr is unsure, since it changes much with the k-points.", "At another element's site that isn't called unsure, a coarser mesh of k-points may change the gradient by up to a quarter, or by 0.04 × 10²¹ V/m² where it is small."]}, "run_times": {"this_property": ["r²SCAN single point with electric field gradients, 2 runs (12 atoms, spin-polarised): 54 s (480 k-points) and 76 s (960 k-points) on 16 vCPUs (AMD EPYC)."]}}